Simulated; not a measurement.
{"formula": "C16H24Mn3N22O10", "space_group": "P-1", "property": "band gap", "method": {"name": "HSE06, without phonons or spin–orbit coupling", "program": "dft", "known_error": "In our tests on eight chalcogenides of divalent manganese, HSE06 missed the measured gap by 0.3 eV on average, and was about 1 eV too narrow in the one oxide."}, "notes": ["Whether the gap is direct is judged in the zone of the magnetic cell, which is twice as large as the crystal's primitive cell and folds its bands.", "Excitations within a partly filled d shell can absorb light far below this gap.", "The remaining notes are on the crystal's structure and ground state.", "r²SCAN makes azides too stable beside N₂. So an azide can seem stable though the real one would release energy by giving off N₂.", "r²SCAN+rVV10 can choose the wrong magnetic order, or give one to a crystal that really has none."], "caution": "The crystal's structure or ground state is in some doubt; see the notes after the results.", "structure": {"cell": {"a": 7.336, "b": 10.321, "c": 11.088, "alpha": 62.11, "beta": 79.85, "gamma": 83.97}, "sites": [["Mn", "1a", 0, 0, 0], ["Mn", "2i", 0.2007, 0.3502, 0.7556], ["C", "2i", 0.2071, 0.0384, 0.5957], ["C", "2i", 0.2025, 0.8399, 0.5289], ["C", "2i", 0.2462, 0.9829, 0.4947], ["C", "2i", 0.2548, 0.7878, 0.4332], ["C", "2i", 0.3317, 0.0712, 0.3623], ["C", "2i", 0.3484, 0.8766, 0.3052], ["C", "2i", 0.3588, 0.1264, 0.0198], ["C", "2i", 0.4667, 0.1142, 0.1311], ["O", "2i", 0.0943, 0.3042, 0.1447], ["O", "2i", 0.1695, 0.4943, 0.853], ["O", "2i", 0.2567, 0.0224, 0.0494], ["O", "2i", 0.3896, 0.2374, 0.9054], ["O", "2i", 0.4913, 0.3922, 0.2266], ["N", "1g", 0, 0.5, 0.5], ["N", "1h", 0.5, 0.5, 0.5], ["N", "2i", 0.0373, 0.7643, 0.0876], ["N", "2i", 0.0213, 0.484, 0.6087], ["N", "2i", 0.1194, 0.0467, 0.7835], ["N", "2i", 0.1198, 0.9612, 0.7246], ["N", "2i", 0.1571, 0.6872, 0.0647], ["N", "2i", 0.2032, 0.1702, 0.6947], ["N", "2i", 0.2598, 0.1686, 0.5751], ["N", "2i", 0.2687, 0.6113, 0.0418], ["N", "2i", 0.3802, 0.0168, 0.2714], ["N", "2i", 0.4512, 0.4556, 0.6188], ["H", "2i", 0.0242, 0.2186, 0.1666], ["H", "2i", 0.0695, 0.5688, 0.8465], ["H", "2i", 0.1289, 0.3558, 0.0446], ["H", "2i", 0.1305, 0.7698, 0.6301], ["H", "2i", 0.2258, 0.6771, 0.4585], ["H", "2i", 0.2882, 0.5409, 0.8386], ["H", "2i", 0.365, 0.1848, 0.326], ["H", "2i", 0.4002, 0.8395, 0.2289], ["H", "2i", 0.3963, 0.9313, 0.8877], ["H", "2i", 0.4128, 0.4611, 0.1598], ["H", "2i", 0.472, 0.4232, 0.2984], ["H", "2i", 0.4821, 0.2214, 0.1234]], "relaxed_in": "r²SCAN+rVV10", "starting_structure": "a measured one from the Crystallography Open Database"}, "values": {"band_gap_eV": 2.5, "gap_type": "indirect", "least_direct_gap_eV": 2.55}, "ground_state": {"method": "r²SCAN+rVV10", "program": "dft", "energy_above_hull_meV_per_atom": 265, "band_gap_eV": 1.17, "magnetic_order": "antiferromagnetic"}, "notes_on_the_results": {"notes": ["The remaining notes are on the crystal's structure and ground state.", "Its volume ends 7% smaller than in the measured structure from which it began."]}, "run_times": {"this_property": ["HSE06 single point with band energies (150 atoms, 4 k-points, bands at 2 k-points, spin-polarised): 2.1 min on 32 vCPUs (AMD EPYC)."]}}